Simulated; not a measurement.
{"formula": "Ca3Ag11", "space_group": "Immm", "property": "Bader charges", "method": {"name": "r²SCAN, with Bader's analysis of the density", "program": "our DFT code", "known_error": "In our tests on over 100 crystals, our DFT code's and VASP's mean charges of an element differed by 0.01 e in the median, and by about 0.3 e at most, in perchlorates, where our DFT code's match a calculation with all the electrons."}, "notes": ["Sites are numbered by element in the order of the structure's list, and are given only where an element's atoms differ by 0.05 e or more.", "A Bader charge is not an oxidation state: in a salt it's usually smaller, and in an alloy it also counts how the atoms share the space.", "Our own script averages the atoms' charges, and gives any maximum of the density on a bond between two like atoms of a non-metal or metalloid to those atoms.", "Electrons between the atoms, as in an electride, count as an atom's unless the density has a maximum there."], "values": {"mean_charges_e": {"Ca": 1.44, "Ag": -0.39}, "charges_of_unlike_sites_e": {"Ag1": -0.25, "Ag2": -0.27, "Ag3": -0.37, "Ag4": -0.51}, "mean_basin_volumes_Å3": {"Ca": 15.0, "Ag": 23.1}}, "structure": {"cell": {"a": 4.614, "b": 9.81, "c": 13.199}, "sites": [["Ca", "2a", 0, 0, 0], ["Ca", "4i", 0, 0, 0.3022], ["Ag", "2d", 0.5, 0, 0.5], ["Ag", "4h", 0, 0.188, 0.5], ["Ag", "8l", 0, 0.2763, 0.1243], ["Ag", "8l", 0, 0.3611, 0.3282]], "relaxed_in": "r²SCAN", "starting_structure": "a calculated one from the Open Quantum Materials Database"}, "ground_state": {"method": "r²SCAN", "program": "our DFT code", "energy_above_hull_meV_per_atom": 40, "magnetic_order": "none"}, "run_times": {"this_property": ["Our DFT code, r²SCAN single point with Bader charges (14 atoms, 288 k-points): 22 s on 16 vCPUs (Intel Xeon)."]}}